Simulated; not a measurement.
{"formula": "YFe2Si2B", "space_group": "P4/mmm", "property": "electric field gradients and quadrupole couplings", "method": {"name": "r²SCAN", "program": "dft", "known_error": "In our tests on 74 crystals, none a known magnet or with a U, 83 quadrupole couplings lay typically 10% from the measured ones, but small ones can be far off, and in four salts with nearly degenerate d orbitals Fe's Mössbauer splittings were mostly 1.6 to 3 times too large."}, "notes": ["The gradients are for atoms at rest. Vzz is the tensor's principal value of largest size. A coupling is the size of eQVzz/h, for the isotope's tabulated quadrupole moment Q (Stone, IAEA, INDC(NDS)-0833, 2021).", "The gradients are those of the magnetic state, whose order, uneven filling of the orbitals or slight distortion can give a site a gradient or an asymmetry that the structure's symmetry forbids. Where it makes a site's atoms differ, the largest is given. An NQR line leaves out the hyperfine field of that order, which would split it.", "The remaining notes are on the crystal's structure and ground state.", "r²SCAN puts the magnetic metals Cr, Fe and Co too low in energy beside many of their compounds, so one that has been made can seem unstable, most of all where that element is among its competing phases.", "r²SCAN can give a metal moments that are too large, or that the real one lacks, and can choose the wrong order."], "caution": "Some of these results are doubtful; see the notes after them.", "values": {"sites": {"Y": {"Vzz_1e21_V_per_m2": -5.46, "asymmetry": 0.0}, "Fe": {"Vzz_1e21_V_per_m2": 3.39, "asymmetry": 0.52}, "Si": {"Vzz_1e21_V_per_m2": 1.72, "asymmetry": 0.0}, "B": {"Vzz_1e21_V_per_m2": 1.42, "asymmetry": 0.0, "Vzz_axis": "along c", "isotope": "11B", "quadrupole_coupling_size_MHz": 1.4, "highest_NQR_line_MHz": 0.698}}}, "structure": {"cell": {"a": 3.956, "c": 5.169}, "sites": [["Y", "1a", 0, 0, 0], ["Fe", "2e", 0, 0.5, 0.5], ["Si", "2h", 0.5, 0.5, 0.2326], ["B", "1b", 0, 0, 0.5]], "relaxed_in": "r²SCAN", "starting_structure": "a calculated one from the Alexandria database"}, "ground_state": {"method": "r²SCAN", "program": "dft", "energy_above_hull_meV_per_atom": 80, "magnetic_order": "ferromagnetic"}, "notes_on_the_results": {"notes": ["By Löwdin's projections, B's p orbital along the axis of Vzz holds 0.78 electrons, and the two across it 0.93 each on average. These counts move charge from anions to cations, so they compare only between sites with like neighbours, and to about 0.03 electron. In our tests an imbalance of under 0.2 electron followed the gradient poorly.", "At Y, Fe and Si, a coarser mesh of k-points may change the gradient by up to a quarter, or by 0.04 × 10²¹ V/m² where it is small."]}, "run_times": {"this_property": ["r²SCAN single point with electric field gradients, 2 runs (6 atoms, spin-polarised): 20 s (2,268 k-points) and 32 s (4,840 k-points) on 16 vCPUs (AMD EPYC).", "r²SCAN single point (6 atoms, 1,176 k-points, spin-polarised): 34 s on 4 vCPUs (Intel Xeon).", "Together these used 16 vCPU-minutes."]}}